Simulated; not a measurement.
{"formula": "Ni2CoTe2", "space_group": "Ibam", "property": "plasma frequency and Fermi velocity", "method": {"name": "r²SCAN", "program": "The DFT code and BoltzTraP2 26.3.1", "known_error": "In our tests on 28 metals, its plasma frequencies missed the measured ones by 13% in the median and were mostly too high, most of all in the magnets Fe and FeSn, at 1.7 and 2.6 times the measured."}, "notes": ["BoltzTraP2 interpolated the bands from 593 irreducible k-points. The sums over the Fermi surface are at 300 K, without spin–orbit coupling. The plasma frequency is Drude's, unscreened. All electrons are taken to have one mean free path λ, which isn't calculated. Correlations that make electrons heavier are left out."], "structure": {"cell": {"a": 5.989, "b": 10.437, "c": 5.179}, "sites": [["Ni", "8j", 0.1532, 0.3934, 0], ["Co", "4a", 0, 0, 0.25], ["Te", "8j", 0.2436, 0.1432, 0]], "relaxed_in": "r²SCAN", "starting_structure": "a calculated one from the Alexandria database"}, "values": {"plasma_frequency_eV": 3.37, "rms_fermi_velocity_1e5_m_per_s": 3.99, "resistivity_times_mean_free_path_1e-16_ohm_m2": 18.6, "lowest_plasma_frequency_eV": 2.91, "highest_plasma_frequency_eV": 3.59, "resistivity_times_mean_free_path_along_best_axis_1e-16_ohm_m2": 15.3, "resistivity_times_mean_free_path_along_worst_axis_1e-16_ohm_m2": 21.9}, "ground_state": {"method": "r²SCAN", "program": "dft", "energy_above_hull_meV_per_atom": 145, "magnetic_order": "none"}, "notes_on_the_results": {"notes": ["The plasma frequency is 3.59 eV along b, 3.58 along c and 2.91 along a, with a root mean square of 3.37. On their own k-mesh, these sums have 0.44 states per eV and atom at the Fermi level.", "The resistivity times λ is 15.3 × 10⁻¹⁶ Ω m² along c, 19.8 along b and 21.9 along a, with a harmonic mean of 18.6."]}, "run_times": {"this_property": ["r²SCAN single point with band energies, 5 runs (10 atoms, 300 k-points): from 12 s (bands at 102 k-points) to 45 s (bands at 320 k-points) on 16 vCPUs (Intel Xeon), summing to 2.3 min.", "BoltzTraP2, band interpolation and Boltzmann transport, 3 runs (10 atoms, 6 bands): from 4 s (593 irreducible k-points) to 7 s (258 irreducible k-points) on 4 vCPUs (AMD EPYC), summing to 16 s.", "Together these used 38 vCPU-minutes."]}}